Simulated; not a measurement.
{"material": "Rh(111) on LiTaO₃(11−20) (lithium niobate structure)", "family": "metal films on oxides and halides", "design": {"metal": "Rh(111)", "substrate": "LiTaO3(11-20)"}, "interface": "Rh(111) on LiTaO₃(11−20) (lithium niobate structure)", "metal_structure": "fcc", "model": "A clean film on a clean face, at 0 K. It is strained to a common cell with at least six of its atoms to a layer, and never to a smaller one or a multiple of that, even where the two lattices match, so it usually meets the face at many different sites. The work of adhesion is the work to part them, or twice the metal's surface energy if that is less. The contact angle follows from it by the Young–Dupré equation.", "method": "r²SCAN+rVV10 with PAW, in the DFT code. The learned potential PET-MAD searched for the face's reconstruction and the film's placing, and DFT relaxed the lowest that it found, with the ceramic's lower half held and the film's outer layers rigid. There is no dipole correction. The search had left different reconstructions on the slab's top and its underside, and the film was laid on each. The first is the top's, and the second is the underside's, copied to the top. The work is counted from the more stable interface, which is the first, to the lower of the two bare slabs and of the two free films. The structures, the distances and the work before the sides relax are that interface's. The ceramic's surface energy is that of a slab with the lower of those two reconstructions on both sides, by r²SCAN+rVV10, with its own PAW datasets and a smooth cutoff centred on 540 eV. Each material's crystal, the ceramic's surface energy and the metal's were calculated once beforehand, and aren't among this design's timed runs. The crystals are from the DFT code, and a surface energy whose method isn't given above is from the DFT code.", "check_against_measurements": {"summary": "The work of adhesion was compared with published wetting, mostly read at second hand (Harding 1970, Ogino 1973, Li 1992, Gladkikh 2015, and others). Nearly all is of liquid drops, whose works were divided by 0.78, the median ratio of the liquids' measured tensions to the calculated surface energies. On 46 pairs, changes were 0.73 J/m² off, against 0.84 for predicting none, but changes of substrate alone were no better than predicting none, and Fe, Co and Ni on silica came out about 1 J/m² too low. So the least change is supported only for a change of metal. A single contact angle, fitted to all pairs, does better, at 0.60. Pairs that reacted in the laboratory were left out, though some are allowed here, such as Ti on MgO. The angle was not scored, and the height and the barrier are unchecked. Three pairs that were found later, on Y₂O₃ and BaTiO₃, were missed by 0.4 to 0.6 J/m², and leave those figures nearly as they are. Only 16 of the listed crystals were compared, so the rest are unchecked, as are films of Sb, Bi and compounds.", "properties": {"work of adhesion": {"bar": "missed, with an error in a change of 0.73 J/m² where at most 0.45 was allowed, and 73% of signs right where 80% were needed", "least_change_taken_as_resolved": "0.8 J/m²"}}, "failed": {"a work of adhesion's change between two substrates": "an error in a change of 0.68 J/m², against a bar of 0.45 and 0.60 for predicting no change"}}, "warnings": ["There is no Hubbard U, and no spin unless the metal is a magnet, so electrons that pass to the oxide's cations are poorly described."], "caution": "Some of these results are doubtful; see the notes after them.", "work_of_adhesion_J_per_m2": 1.19, "work_to_part_J_per_m2": 1.19, "work_to_part_before_sides_relax_J_per_m2": 2.24, "work_to_part_by_PET_MAD_J_per_m2": null, "given_back_as_sides_relax_J_per_m2": null, "contact_angle_degrees": 124, "metal_surface_energy_J_per_m2": 2.67, "ceramic_surface_energy_mean_of_both_faces_J_per_m2": 1.48, "first_layer_above_highest_ceramic_atom_angstrom": 1.74, "first_layer_to_nearest_ceramic_atom": {"Rh–O": {"least_angstrom": 2.01, "mean_angstrom": 2.5, "film_atoms": 19, "film_atoms_near_the_least": 10, "near_means_within_angstrom": 0.35}, "Rh–Li": {"least_angstrom": 2.87, "mean_angstrom": 3.29, "film_atoms": 19, "film_atoms_near_the_least": 11, "near_means_within_angstrom": 0.35}, "Rh–Ta": {"least_angstrom": 2.58, "mean_angstrom": 3.23, "film_atoms": 19, "film_atoms_near_the_least": 3, "near_means_within_angstrom": 0.35}}, "in_the_top_angstrom_of_a_cell_of_the_bare_face": "3 O, 2 Li and 1 Ta, for the reconstruction under the film", "area_angstrom2": 121.9, "film_principal_strains": [0.0403, -0.0071], "angle_as_laid_between_film_shortest_in_plane_bond_and_face_shortest_repeat_degrees": 25.4, "k_mesh": [3, 2, 1], "electron_barrier_with_HSE06_edges_eV": 1.86, "ceramic_HSE06_gap_on_its_mesh_eV": 5.5, "barrier_range_over_the_middle_atoms_eV": 0.67, "barrier_definition": "The bulk's HSE06 conduction edge, lined up on the electrostatic potential at the slab's middle atoms, less the slab's r²SCAN+rVV10 Fermi level. The range is the span of those atoms' line-ups. That span is between single sites of a thin, relaxed slab, and isn't the mean's error. In 173 test designs the innermost atoms alone moved the mean by at most about 0.25 eV.", "crystals": ["LiTaO₃ is indexed in R3c, with a = 5.116 Å, c = 13.763 Å, as DFT relaxed it. It started from the Crystallography Open Database's entry 2101846, which PET-MAD relaxed first."], "structure_relaxed_by_PET_MAD": {"cell_angstrom": [[-7.961, -5.435, 0.0], [6.517, -10.87, 0.0], [0.0, 0.0, 29.704]], "elements": ["O", "O", "O", "O", "O", "O", "O", "O", "O", "Li", "Li", "Li", "Li", "Li", "Li", "Ta", "Ta", "Ta", "Ta", "Ta", "Ta", "O", "O", "O", "O", "O", "O", "O", "O", "O", "O", "O", "O", "O", "O", "O", "O", "O", "O", "Li", "Li", "Li", "Li", "Li", "Li", "Ta", "Ta", "Ta", "Ta", "Ta", "Ta", "O", "O", "O", "O", "O", "O", "O", "O", "O", "O", "O", "O", "O", "O", "O", "O", "O", "O", "Li", "Li", "Li", "Li", "Li", "Li", "Ta", "Ta", "Ta", "Ta", "Ta", "Ta", "O", "O", "O", "O", "O", "O", "O", "O", "O", "O", "O", "O", "O", "O", "O", "O", "O", "O", "Li", "Li", "Li", "Li", "Li", "Li", "Ta", "Ta", "Ta", "Ta", "Ta", "Ta", "O", "O", "O", "O", "O", "O", "O", "O", "O", "Rh", "Rh", "Rh", "Rh", "Rh", "Rh", "Rh", "Rh", "Rh", "Rh", "Rh", "Rh", "Rh", "Rh", "Rh", "Rh", "Rh", "Rh", "Rh", "Rh", "Rh", "Rh", "Rh", "Rh", "Rh", "Rh", "Rh", "Rh", "Rh", "Rh", "Rh", "Rh", "Rh", "Rh", "Rh", "Rh", "Rh", "Rh", "Rh", "Rh", "Rh", "Rh", "Rh", "Rh", "Rh", "Rh", "Rh", "Rh", "Rh", "Rh", "Rh", "Rh", "Rh", "Rh", "Rh", "Rh", "Rh", "Rh", "Rh", "Rh", "Rh", "Rh", "Rh", "Rh", "Rh", "Rh", "Rh", "Rh", "Rh", "Rh", "Rh", "Rh", "Rh", "Rh", "Rh", "Rh"], "positions_angstrom": [[1.532, -5.289, 5.868], [-5.947, -5.289, 5.868], [1.051, -10.724, 5.868], [-1.054, -5.984, 6.548], [-0.573, -0.55, 6.548], [-1.536, -11.419, 6.548], [-0.208, -3.07, 6.185], [-1.17, -13.94, 6.185], [-0.689, -8.505, 6.185], [0.296, -6.953, 5.5], [0.777, -1.518, 5.5], [-0.186, -12.388, 5.5], [-4.516, -5.701, 7.16], [2.482, -11.136, 7.16], [2.963, -5.701, 7.16], [-1.928, -7.529, 7.436], [-1.447, -2.094, 7.436], [-2.41, -12.964, 7.436], [0.333, -4.715, 7.097], [-0.63, -15.585, 7.097], [-0.148, -10.15, 7.097], [-3.704, -7.388, 7.128], [3.294, -12.823, 7.128], [3.775, -7.388, 7.128], [-6.279, -6.158, 8.332], [0.719, -11.593, 8.332], [1.2, -6.158, 8.332], [-1.874, -9.339, 8.319], [-1.393, -3.904, 8.319], [-2.356, -14.774, 8.319], [-1.606, -6.696, 9.078], [-1.125, -1.261, 9.078], [-2.088, -12.131, 9.078], [1.25, -3.633, 8.541], [0.288, -14.503, 8.541], [0.769, -9.068, 8.541], [-4.372, -10.392, 9.152], [-3.891, -4.957, 9.152], [3.107, -10.392, 9.152], [-5.259, -7.844, 8.436], [1.739, -13.279, 8.436], [2.22, -7.844, 8.436], [-0.643, -8.188, 9.97], [-0.162, -2.754, 9.97], [-1.125, -13.624, 9.97], [1.663, -5.142, 9.916], [-5.816, -5.142, 9.916], [1.182, -10.577, 9.916], [-2.632, -10.341, 9.919], [-2.151, -4.906, 9.919], [4.847, -10.341, 9.919], [-0.139, -4.917, 10.551], [-1.102, -15.787, 10.551], [-0.621, -10.352, 10.551], [-2.758, -8.691, 10.812], [-2.277, -3.256, 10.812], [4.721, -8.691, 10.812], [-5.432, -6.779, 10.838], [1.615, -12.224, 10.77], [2.052, -6.767, 10.838], [2.342, -4.051, 11.478], [-5.108, -4.046, 11.44], [1.871, -9.486, 11.474], [-2.53, -5.943, 11.55], [4.49, -11.379, 11.547], [-2.979, -11.379, 11.542], [0.101, -2.286, 11.858], [-0.85, -13.142, 11.826], [-0.384, -7.696, 11.852], [-0.584, -5.406, 12.436], [-8.062, -5.387, 12.425], [-1.084, -10.845, 12.398], [-4.212, -5.508, 12.488], [2.855, -10.902, 12.508], [3.336, -5.498, 12.455], [-2.32, -7.707, 12.514], [-1.816, -2.243, 12.522], [-2.778, -13.178, 12.516], [-6.015, -7.879, 12.375], [0.997, -13.292, 12.306], [1.456, -7.874, 12.361], [-4.161, -7.591, 13.086], [2.865, -12.978, 13.05], [3.338, -7.571, 13.044], [-6.33, -5.944, 13.269], [0.684, -11.371, 13.218], [1.14, -6.006, 13.344], [-1.967, -9.38, 13.458], [-1.517, -3.94, 13.496], [5.452, -9.404, 13.419], [-1.716, -6.629, 14.061], [-1.157, -1.159, 14.062], [-2.095, -12.071, 14.054], [1.56, -3.316, 14.116], [0.687, -14.152, 14.012], [1.094, -8.681, 14.113], [-4.392, -10.516, 14.424], [-3.999, -5.237, 14.656], [3.03, -10.588, 14.583], [-4.62, -7.884, 15.046], [-4.183, -2.474, 14.944], [2.872, -8.048, 14.88], [-0.702, -8.086, 14.989], [0.158, -2.274, 15.105], [-0.801, -13.24, 15.101], [1.663, -5.179, 14.907], [-5.931, -5.106, 14.889], [1.108, -10.598, 14.851], [-2.576, -10.399, 15.09], [-2.114, -4.868, 15.108], [4.914, -10.321, 15.183], [-0.145, -4.938, 15.646], [-1.099, -15.202, 15.587], [-0.626, -10.032, 15.601], [-2.989, -8.63, 15.739], [-2.639, -3.161, 15.763], [4.401, -8.587, 15.697], [-6.232, -6.746, 15.792], [0.921, -12.259, 15.736], [2.088, -6.745, 15.954], [-7.594, -10.792, 17.737], [-5.739, -8.892, 17.747], [-11.921, -12.29, 17.807], [-10.2, -10.346, 17.8], [-6.573, -13.377, 17.662], [-4.815, -11.422, 17.645], [-3.074, -9.417, 17.608], [-9.272, -12.832, 17.786], [-5.582, -15.983, 17.691], [-3.791, -14.036, 17.709], [-2.129, -11.959, 17.651], [-8.285, -15.415, 17.684], [-4.548, -18.677, 17.676], [-2.892, -16.63, 17.615], [-1.091, -14.643, 17.69], [-7.309, -18.015, 17.712], [-8.453, -8.282, 17.831], [-0.121, -17.229, 17.764], [-6.378, -20.618, 17.727], [-8.991, -11.351, 19.915], [-7.224, -9.33, 19.905], [-5.469, -7.341, 19.918], [-11.707, -10.762, 19.918], [-7.982, -13.935, 19.824], [-6.32, -11.87, 19.866], [-4.487, -9.946, 19.813], [-10.738, -13.342, 19.916], [-7.095, -16.471, 19.853], [-5.312, -14.478, 19.834], [-3.574, -12.482, 19.844], [-9.796, -15.912, 19.842], [-6.134, -19.028, 19.858], [-4.369, -17.081, 19.842], [-2.629, -15.052, 19.866], [-0.847, -13.082, 19.809], [-3.439, -19.612, 19.932], [-1.651, -17.62, 19.887], [0.08, -15.628, 19.87], [-10.49, -11.786, 22.016], [-8.738, -9.783, 22.016], [-6.986, -7.781, 22.016], [-5.234, -5.778, 22.016], [-9.537, -14.36, 22.016], [-7.785, -12.358, 22.016], [-6.033, -10.355, 22.016], [-4.281, -8.353, 22.016], [-8.584, -16.934, 22.016], [-6.832, -14.932, 22.016], [-5.08, -12.93, 22.016], [-3.328, -10.927, 22.016], [-7.631, -19.509, 22.016], [-5.879, -17.506, 22.016], [-4.127, -15.504, 22.016], [-2.375, -13.502, 22.016], [-4.926, -20.081, 22.016], [-3.174, -18.079, 22.016], [-1.422, -16.076, 22.016], [-7.519, -10.832, 24.204], [-5.767, -8.83, 24.204], [-11.976, -12.262, 24.204], [-10.224, -10.26, 24.204], [-6.566, -13.406, 24.204], [-4.814, -11.404, 24.204], [-3.062, -9.402, 24.204], [-9.271, -12.834, 24.204], [-5.613, -15.981, 24.204], [-3.861, -13.979, 24.204], [-2.109, -11.976, 24.204], [-8.318, -15.409, 24.204], [-4.66, -18.555, 24.204], [-2.908, -16.553, 24.204], [-1.156, -14.551, 24.204], [-7.365, -17.983, 24.204], [-8.472, -8.258, 24.204], [-0.203, -17.125, 24.204], [-6.412, -20.558, 24.204]]}, "structure_relaxed_by_DFT": {"cell_angstrom": [[-7.961, -5.435, 0.0], [6.517, -10.87, 0.0], [0.0, 0.0, 29.704]], "elements": ["O", "O", "O", "O", "O", "O", "O", "O", "O", "Li", "Li", "Li", "Li", "Li", "Li", "Ta", "Ta", "Ta", "Ta", "Ta", "Ta", "O", "O", "O", "O", "O", "O", "O", "O", "O", "O", "O", "O", "O", "O", "O", "O", "O", "O", "Li", "Li", "Li", "Li", "Li", "Li", "Ta", "Ta", "Ta", "Ta", "Ta", "Ta", "O", "O", "O", "O", "O", "O", "O", "O", "O", "O", "O", "O", "O", "O", "O", "O", "O", "O", "Li", "Li", "Li", "Li", "Li", "Li", "Ta", "Ta", "Ta", "Ta", "Ta", "Ta", "O", "O", "O", "O", "O", "O", "O", "O", "O", "O", "O", "O", "O", "O", "O", "O", "O", "O", "Li", "Li", "Li", "Li", "Li", "Li", "Ta", "Ta", "Ta", "Ta", "Ta", "Ta", "O", "O", "O", "O", "O", "O", "O", "O", "O", "Rh", "Rh", "Rh", "Rh", "Rh", "Rh", "Rh", "Rh", "Rh", "Rh", "Rh", "Rh", "Rh", "Rh", "Rh", "Rh", "Rh", "Rh", "Rh", "Rh", "Rh", "Rh", "Rh", "Rh", "Rh", "Rh", "Rh", "Rh", "Rh", "Rh", "Rh", "Rh", "Rh", "Rh", "Rh", "Rh", "Rh", "Rh", "Rh", "Rh", "Rh", "Rh", "Rh", "Rh", "Rh", "Rh", "Rh", "Rh", "Rh", "Rh", "Rh", "Rh", "Rh", "Rh", "Rh", "Rh", "Rh", "Rh", "Rh", "Rh", "Rh", "Rh", "Rh", "Rh", "Rh", "Rh", "Rh", "Rh", "Rh", "Rh", "Rh", "Rh", "Rh", "Rh", "Rh", "Rh"], "positions_angstrom": [[1.532, -5.289, 5.868], [-5.947, -5.289, 5.868], [1.051, -10.724, 5.868], [-1.054, -5.984, 6.548], [-0.573, -0.55, 6.548], [-1.536, -11.419, 6.548], [-0.208, -3.07, 6.185], [-1.17, -13.94, 6.185], [-0.689, -8.505, 6.185], [0.296, -6.953, 5.5], [0.777, -1.518, 5.5], [-0.186, -12.388, 5.5], [-4.516, -5.701, 7.16], [2.482, -11.136, 7.16], [2.963, -5.701, 7.16], [-1.928, -7.529, 7.436], [-1.447, -2.094, 7.436], [-2.41, -12.964, 7.436], [0.333, -4.715, 7.097], [-0.63, -15.585, 7.097], [-0.148, -10.15, 7.097], [-3.704, -7.388, 7.128], [3.294, -12.823, 7.128], [3.775, -7.388, 7.128], [-6.279, -6.158, 8.332], [0.719, -11.593, 8.332], [1.2, -6.158, 8.332], [-1.874, -9.339, 8.319], [-1.393, -3.904, 8.319], [-2.356, -14.774, 8.319], [-1.606, -6.696, 9.078], [-1.125, -1.261, 9.078], [-2.088, -12.131, 9.078], [1.25, -3.633, 8.541], [0.288, -14.503, 8.541], [0.769, -9.068, 8.541], [-4.372, -10.392, 9.152], [-3.891, -4.957, 9.152], [3.107, -10.392, 9.152], [-5.259, -7.844, 8.436], [1.739, -13.279, 8.436], [2.22, -7.844, 8.436], [-0.643, -8.188, 9.97], [-0.162, -2.754, 9.97], [-1.125, -13.624, 9.97], [1.663, -5.142, 9.916], [-5.816, -5.142, 9.916], [1.182, -10.577, 9.916], [-2.632, -10.341, 9.919], [-2.151, -4.906, 9.919], [4.847, -10.341, 9.919], [-0.139, -4.917, 10.551], [-1.102, -15.787, 10.551], [-0.621, -10.352, 10.551], [-2.758, -8.691, 10.812], [-2.277, -3.256, 10.812], [4.721, -8.691, 10.812], [-5.412, -6.789, 10.802], [1.627, -12.234, 10.74], [2.064, -6.777, 10.809], [2.341, -4.047, 11.458], [-5.108, -4.048, 11.426], [1.868, -9.484, 11.46], [-2.528, -5.934, 11.542], [4.492, -11.37, 11.539], [-2.978, -11.367, 11.537], [0.108, -2.251, 11.832], [-0.848, -13.126, 11.801], [-0.38, -7.679, 11.83], [-0.563, -5.409, 12.454], [-8.035, -5.396, 12.434], [-1.08, -10.836, 12.414], [-4.218, -5.504, 12.498], [2.857, -10.898, 12.49], [3.334, -5.48, 12.459], [-2.315, -7.714, 12.502], [-1.812, -2.252, 12.506], [-2.773, -13.176, 12.505], [-6.014, -7.859, 12.36], [0.996, -13.286, 12.29], [1.457, -7.86, 12.35], [-4.15, -7.588, 13.069], [2.87, -12.98, 13.029], [3.346, -7.572, 13.027], [-6.289, -5.956, 13.262], [0.701, -11.383, 13.195], [1.174, -6.014, 13.333], [-1.934, -9.36, 13.454], [-1.452, -3.917, 13.466], [5.493, -9.395, 13.391], [-1.697, -6.605, 14.038], [-1.14, -1.142, 14.036], [-2.08, -12.057, 14.033], [1.578, -3.329, 14.07], [0.682, -14.16, 13.979], [1.098, -8.694, 14.081], [-4.366, -10.48, 14.402], [-3.978, -5.196, 14.595], [3.048, -10.578, 14.52], [-4.581, -7.958, 14.977], [-4.173, -2.506, 14.894], [2.878, -8.092, 14.83], [-0.743, -8.128, 14.91], [0.169, -2.289, 15.003], [-0.797, -13.255, 15.03], [1.686, -5.178, 14.911], [-5.909, -5.103, 14.909], [1.127, -10.603, 14.831], [-2.569, -10.418, 15.106], [-2.109, -4.865, 15.073], [4.913, -10.335, 15.144], [-0.12, -4.91, 15.582], [-1.097, -15.198, 15.542], [-0.61, -10.04, 15.554], [-2.9, -8.611, 15.733], [-2.597, -3.122, 15.701], [4.417, -8.59, 15.655], [-6.216, -6.783, 15.726], [0.95, -12.277, 15.684], [2.098, -6.794, 15.902], [-7.615, -10.809, 17.639], [-5.768, -8.91, 17.673], [-11.979, -12.323, 17.728], [-10.233, -10.387, 17.677], [-6.603, -13.39, 17.583], [-4.842, -11.44, 17.579], [-3.113, -9.424, 17.582], [-9.299, -12.871, 17.701], [-5.608, -16.005, 17.636], [-3.814, -14.049, 17.644], [-2.141, -11.981, 17.586], [-8.303, -15.447, 17.622], [-4.595, -18.705, 17.591], [-2.912, -16.656, 17.568], [-1.119, -14.67, 17.609], [-7.333, -18.04, 17.642], [-8.497, -8.302, 17.728], [-0.159, -17.245, 17.675], [-6.411, -20.64, 17.648], [-9.016, -11.37, 19.83], [-7.269, -9.346, 19.82], [-5.511, -7.348, 19.841], [-11.745, -10.782, 19.842], [-8.034, -13.934, 19.755], [-6.333, -11.904, 19.793], [-4.544, -9.951, 19.756], [-10.768, -13.359, 19.844], [-7.111, -16.498, 19.78], [-5.358, -14.491, 19.766], [-3.608, -12.496, 19.773], [-9.82, -15.939, 19.769], [-6.162, -19.061, 19.784], [-4.41, -17.097, 19.778], [-2.658, -15.073, 19.787], [-0.887, -13.09, 19.739], [-3.468, -19.643, 19.848], [-1.688, -17.652, 19.81], [0.051, -15.642, 19.79], [-10.526, -11.807, 21.928], [-8.774, -9.804, 21.928], [-7.022, -7.802, 21.928], [-5.27, -5.8, 21.928], [-9.573, -14.381, 21.928], [-7.821, -12.379, 21.928], [-6.069, -10.376, 21.928], [-4.317, -8.374, 21.928], [-8.62, -16.956, 21.928], [-6.868, -14.953, 21.928], [-5.116, -12.951, 21.928], [-3.364, -10.948, 21.928], [-7.667, -19.53, 21.928], [-5.915, -17.528, 21.928], [-4.163, -15.525, 21.928], [-2.411, -13.523, 21.928], [-4.962, -20.102, 21.928], [-3.21, -18.1, 21.928], [-1.458, -16.097, 21.928], [-7.554, -10.853, 24.115], [-5.802, -8.851, 24.115], [-12.011, -12.283, 24.115], [-10.259, -10.281, 24.115], [-6.602, -13.428, 24.115], [-4.85, -11.425, 24.115], [-3.098, -9.423, 24.115], [-9.306, -12.856, 24.115], [-5.649, -16.002, 24.115], [-3.897, -14.0, 24.115], [-2.145, -11.997, 24.115], [-8.353, -15.43, 24.115], [-4.696, -18.576, 24.115], [-2.944, -16.574, 24.115], [-1.192, -14.572, 24.115], [-7.4, -18.004, 24.115], [-8.507, -8.279, 24.115], [-0.239, -17.146, 24.115], [-6.448, -20.579, 24.115]]}, "notes_on_the_results": {"warnings": ["The film lies on a reconstruction that, when bare, is 0.22 J/m² above the other. The work to part assumes that the face has time to rebuild as it's bared, and would be 1.42 J/m² if it hadn't. A film that is laid cold may stay on the lower reconstruction, where it takes 0.86 J/m² to part.", "The face's reconstructions come from short searches, so the film or the bare face may prefer yet another."], "why_null": "work_to_part_by_PET_MAD_J_per_m2 and given_back_as_sides_relax_J_per_m2 weren't calculated for the slabs that give the work to part."}, "run_times": ["search of a film's placings with PET-MAD (196 atoms): 358 s on 16 vCPUs (AMD EPYC).", "r²SCAN+rVV10 relaxation of a slab, 5 runs (76 to 196 atoms): 73 to 1,403 s each on 16 vCPUs (AMD EPYC, Intel Xeon).", "r²SCAN+rVV10 single point of a bare slab, 2 runs (120 atoms): 84 to 111 s each on 16 vCPUs (Intel Xeon).", "r²SCAN+rVV10 single point of a bare film in the DFT code, 2 runs (76 atoms): 71 to 107 s each on 16 vCPUs (Intel Xeon).", "r²SCAN+rVV10 single point of a joined cell, 2 runs (196 atoms): 117 to 131 s each on 32 vCPUs (Intel Xeon).", "r²SCAN+rVV10 single point of a crystal (10 atoms): 14 s on 16 vCPUs (Intel Xeon).", "HSE06 single point of a crystal (10 atoms): 11 s on 16 vCPUs (AMD EPYC).", "search of a film's placings with PET-MAD (196 atoms): 710 s on 16 vCPUs (AMD EPYC).", "r²SCAN+rVV10 relaxation of a joined cell, 2 runs (196 atoms): 1,567 to 4,848 s each on 32 vCPUs (Intel Xeon).", "r²SCAN+rVV10 relaxation of a bare slab, 2 runs (120 atoms): 877 to 4,274 s each on 16 vCPUs (Intel Xeon).", "r²SCAN+rVV10 relaxation of a bare film in the DFT code, 2 runs (76 atoms): 366 to 426 s each on 16 vCPUs (Intel Xeon)."]}